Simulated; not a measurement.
{"formula": "AgVF5", "space_group": "C2/c", "property": "magnetic ordering temperature, exchange couplings and magnons", "method": {"name": "r²SCAN+U (U = 1 eV on V) fit to collinear orders' energies, with a classical Monte Carlo", "program": "The DFT code and UppASD 6.0.2", "known_error": "On oxides and fluorides with a U it was mostly too low, and came within a quarter of the measured ordering temperature for 7 of 9 in our first test but only 1 of 11 in a second, where it gave 0.1 to 2 times the measured one, and it was far too high for a ferromagnetic iodide."}, "notes": ["These values belong to the calculated collinear order, which may well not be the real one, and another order would have others.", "The couplings are from the energies of collinear orders, with the relaxed crystal held. 16 runs were made, in cells of up to 28 atoms. The k-meshes have 50 to 120 points.", "The model leaves out anisotropy, which can hold a collinear order against a small gain.", "The Curie–Weiss temperature is much rougher than an ordering temperature, and can have the wrong sign where couplings compete.", "A coupling's neighbours are the number of such pairs that an atom of its first site has, on average.", "With the same couplings, quantum spins S would have mean-field and Curie–Weiss temperatures (S + 1)/S times as large as these classical ones.", "With a U the couplings and magnons may still be too strong. Classical spins order too low, which can hide that in the temperature.", "The remaining notes are on the crystal's structure and ground state.", "In our tests on five chlorides and bromides, the gap in r²SCAN with a U was up to 1.5 eV too narrow. We have tested no fluoride, whose gap may be several eV too narrow.", "r²SCAN+U can choose the wrong magnetic order, or give one to a crystal that really has none.", "A U can give moments to a compound with one d electron that really has none, as it does the metal SrVO₃, and VO₂, whose ions really pair."], "caution": "Some of these results are doubtful; see the notes after them.", "values": {"neel_temperature_K": null, "mean_field_temperature_K": null, "curie_weiss_temperature_K": -2.1, "model_keeps_the_order": false, "magnon_bandwidth_meV": null, "mean_spins_with_what_they_induce_μB": {"V": 1.0}, "chief_couplings": [{"pair": "V–V", "distance_Å": 3.83, "neighbours": 2, "spins": "opposed", "J_meV": -0.53}, {"pair": "V–V", "distance_Å": 5.51, "neighbours": 4, "spins": "parallel", "J_meV": 0.04}, {"pair": "V–V", "distance_Å": 5.67, "neighbours": 4, "spins": "opposed", "J_meV": 0.05}, {"pair": "V–V", "distance_Å": 6.52, "neighbours": 2, "spins": "parallel", "J_meV": -0.05}, {"pair": "V–V", "distance_Å": 7.56, "neighbours": 4, "spins": "opposed", "J_meV": 0.01}, {"pair": "V–V", "distance_Å": 7.66, "neighbours": 2, "spins": "parallel", "J_meV": 0.09}]}, "structure": {"cell": {"a": 8.879, "b": 6.523, "c": 7.658, "beta": 112.26}, "sites": [["Ag", "4e", 0, 0.5201, 0.25], ["V", "4a", 0, 0, 0], ["F", "4e", 0, 0.9609, 0.25], ["F", "8f", 0.0529, 0.2764, 0.5018], ["F", "8f", 0.2089, 0.0678, 0.0999]], "relaxed_in": "r²SCAN+U (U = 1 eV on V)", "starting_structure": "a calculated one from the Open Quantum Materials Database"}, "ground_state": {"method": "r²SCAN+U", "program": "dft", "energy_above_hull_meV_per_atom": 0, "magnetic_order": "antiferromagnetic", "kind_of_order_is_decided_in_this_method": false}, "notes_on_the_results": {"notes": ["They are fitted to E = −Σ J e·e over pairs of unit vectors, so a positive J favours parallel spins. There are 7 couplings, out to 7.7 Å, which take in those of longer bonds. The fit misses the energies by 0.00 meV per spin, where those energies span 1.3 meV per spin. One of the orders lies 0.15 meV per spin below the calculated order.", "All of one atom's couplings add up to: V +1.06 meV. In such a sum each counts as positive where it favours this order. In the model, parallel spins lie 0.80 meV per spin above this order, with the structure held.", "Cooled in UppASD, the model ends in a spiral or canted state, 0.15 meV per spin below this order. That gain is 22.3% of the cooled state's energy. In that state the V–V pairs at 5.67 Å that are opposed in this order have a mean cosine of 0.00, and the V–V pairs at 6.52 Å that are parallel in this order have a mean cosine of −1.00.", "In a classical Monte Carlo (UppASD) the cooled state orders at 1.6 K, against 5.3 K in mean field. Since that state isn't the collinear order that was calculated, neither of its temperatures is given as a value. In one direction its order has next to no stiffness, since its layers or chains are hardly coupled or since couplings cancel, and a lone layer or chain of such spins never quite orders. So the Monte Carlo's figure is only an estimate: the temperature at which the order spreads across the finite sample that was simulated, or across one of its layers. Whether and where the real crystal orders would depend on its anisotropy and on quantum fluctuations, which are left out.", "The remaining notes are on the crystal's structure and ground state.", "The magnetic order is undecided, since the lowest states are too close to rank with confidence.", "The gap depends on the order: in r²SCAN+U and on the same k-points, another state, with a net moment of 1.0 μB per formula unit, has a gap that is 0.19 eV narrower."]}, "run_times": {"this_property": ["r²SCAN+U single point, 16 runs (spin-polarised): from 10 s (14 atoms, 120 k-points) to 57 s (28 atoms, 60 k-points) on 16 vCPUs (AMD EPYC), summing to 7.1 min.", "UppASD, classical Heisenberg Monte Carlo temperature scan with the model's ground state (2 spins and 18 couplings per cell, supercells of some thousands of spins): 46 s on 16 vCPUs (Intel Xeon).", "Together these used 2.1 vCPU-hours."]}}